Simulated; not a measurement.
{"what": "The least recoil energy that knocks F off a surface, as in sputtering and in the ion step of plasma atomic layer etching", "surface": "Si(111), with one Cl on each top Si atom, then modified (Cl replaced by F: 3 in the cell, or 2.6 per nm²)", "kick": "It's given to the F atom, along the outward normal.", "series": "Other records change the material, its ending, the modifier, its coverage, the kicked atoms or the angle.", "method": "Born–Oppenheimer molecular dynamics in plane-wave PAW DFT, with r²SCAN in VASP, a cutoff of 400 eV and no dipole correction. It has a shifted 2×2 mesh, Gaussian smearing of 0.08 eV, whose free energy it follows, and the PAW files Cl, F, H and Si.", "search": "The kicked atoms are given one common velocity, and the rest start still, at 0 K. Velocity Verlet moves them on VASP's forces, with no thermostat and a time step that keeps each move under about 0.1 Å. As bonds stretch, the electrons are solved again from spin-polarised starts, and a lower state is taken. A trial near the threshold then goes back to about where that state became the lower. The energy that it still gains is added to the outward motion of the kicked atoms and their ligands. A trial ends once the leading atom has turned back, or has come clear, with whatever it carries, by 2.5 Å more than the covalent radii's sum and at least 4 Å, or by 0.8 Å less once it's over the whole slab and pulled by under 0.2 eV/Å. One that does neither in 1.6 ps or 700 steps, or that nears the slab's next image, counts as not leaving. One that is clear counts as leaving if it has energy to spare. That is its kinetic energy along the normal, less the binding that remains and the numerical drift of the total energy, of which a hot molecule, or one with atoms that weren't kicked, is charged only its rise's share. The binding comes from the slab and the fragment calculated apart, each neutral and as it stands. Kicks are tried until one that takes it off and one that doesn't lie within 6%. That assumes that a stronger kick never does less, which can fail where the atom runs into others or can take them with it. Where that seemed likely, a weaker kick was tried too.", "limits": "This is one site and one direction, and counts only the first flight. What leaves is taken to be neutral, and the electrons stay in their lowest state that was found. Their total spin is free to change, which a real flight may be too quick for, and would then cost more. There are no vibrations, which would spread the threshold, and no spin–orbit coupling, which would lower it for a heavy open-shell atom. It isn't the ion energy at which sputtering begins, since an ion passes on only part of its energy, and that has to be turned outwards.", "check_against_measurements": "Three thresholds in r²SCAN were checked against electron-beam damage. A threshold's largest part is the energy to free an atom, which was checked by 24 elements' cohesive energies, without zero-point or spin–orbit terms. In r²SCAN those are a mean of 0.36 eV (6%) off, and the differences between elements 0.51 eV (25%), of which 94% have the right sign. The three thresholds meet the marks that were set beforehand, but those differences miss theirs, of 20%, so a comparison between elemental solids is rough. Its bonds to other elements weren't checked.", "slab": "Cl₆F₃H₉Si₅₄, over 115 Å². The slab was cut from the bulk crystal, with 3 bilayers and an H-capped back. The lowest bilayer and its H are held. The modified layer is the lowest, in r²SCAN+rVV10 in our DFT code, of those that learned potentials proposed after 7,627 trial structures. A plasma leaves a layer that is less ordered, and often thicker. Its lattice is r²SCAN+rVV10's, from our DFT code. Its free atoms were relaxed in r²SCAN in VASP, to a largest force of 0.02 eV/Å.", "threshold_in_r²SCAN": {"eV": 6.61, "between_eV": [6.358, 6.708], "found": "where the spare energy vanishes, by interpolation", "the_F_leaves_just_above_it_as": "F", "ratio_to_the_frozen_removal_energy": 1.15}, "the_kicked_atoms": {"about": "In r²SCAN, before the kick. Bonds are judged by distance, up to 1.25 times the covalent radii's sum, but none is counted between a compound's cations, and only one for an H on a non-metal. Bader's charges scatter by about 0.1 e between like atoms, and divide a bond between the host's own atoms unreliably.", "kicked_mass_Da": 19.0, "depth_of_the_F_under_the_highest_atom_Å": 0.45, "bonds_to_the_rest_Å": {"F–Si": [1.61]}, "Bader_charges_e": {"the_kicked_F": -0.85, "mean_of_the_atoms_that_hold_it": {"Si": 0.8}}, "the_slab's_gap_on_these_k_points_eV": 1.36}, "frozen_removal_energy": {"about": "The energy to take the kicked atoms far away with every atom frozen, theirs and the slab's, as single points on the r²SCAN structure. The slab and the free atoms are each neutral, and each the lowest that a few starting spins led to. The other methods start from r²SCAN's electronic states, and only rVV10 has long-range dispersion. Nothing relaxes, so it's more than a desorption energy.", "eV": {"r²SCAN": 5.73, "r²SCAN+rVV10": 5.79, "PBEsol": 6.09, "RPBE": 5.5, "HSE06": 5.6}, "the_methods": "agree that it costs energy", "spread_eV": 0.6, "spread_%_of_r²SCAN's": 10.4, "moments_in_r²SCAN_μB": {"free F": 1, "the slab that is left": 1.0}}, "trials_in_r²SCAN": [{"kick_eV": 6.358, "outcome": "F comes clear, but would fall back", "after_fs": 88, "steps_calculated": 41, "highest_rise_Å": 2.91, "kinetic_energy_along_the_normal_eV": 0.23, "binding_that_remains_eV": 0.51, "spare_eV": -0.35, "gained_by_changes_of_spin_state_eV": 0.02, "drift_of_the_total_energy_%_of_the_kick": 1.0}, {"kick_eV": 6.708, "outcome": "F leaves", "after_fs": 72, "steps_calculated": 38, "highest_rise_Å": 3.0, "kinetic_energy_along_the_normal_eV": 0.66, "binding_that_remains_eV": 0.49, "spare_eV": 0.13, "gained_by_changes_of_spin_state_eV": 0.02, "drift_of_the_total_energy_%_of_the_kick": 0.6}, {"kick_eV": 8.326, "outcome": "F leaves", "after_fs": 45, "steps_calculated": 36, "highest_rise_Å": 2.85, "kinetic_energy_along_the_normal_eV": 2.61, "binding_that_remains_eV": 0.49, "spare_eV": 2.06, "gained_by_changes_of_spin_state_eV": 0.01, "drift_of_the_total_energy_%_of_the_kick": 0.7}], "the_slowest_flight_that_left": {"about": "In r²SCAN, after the kick of 6.708 eV. The rise, the kinetic energy and the pull are along the normal, for the centre of mass of the kicked atoms with any ligands that hung on them, less any that have broken away. Their moment is that within the PAW spheres, which hold only part of it.", "columns": ["fs", "rise_Å", "kinetic_energy_eV", "the_cell's_potential_energy_eV", "pull_back_eV_per_Å", "moment_μB"], "rows": [[6.86, 0.53, 4.95, 1.73, 4.15, 0.0], [15.3, 1.06, 3.0, 3.46, 3.05, 0.0], [24.26, 1.5, 1.85, 4.5, 2.21, 0.0], [38.11, 2.03, 1.13, 5.33, 0.98, 0.49], [55.44, 2.56, 0.79, 5.76, 0.3, 0.54]], "hardest_pull_eV_per_Å": 4.25, "at_a_rise_of_Å": 0.45, "as_F_comes_clear": {"angle_from_the_normal_deg": 0, "kinetic_energy_of_its_sideways_motion_eV": 0.0, "kinetic_energy_of_the_slab_eV": 0.25, "largest_move_of_an_atom_of_the_slab_Å": 0.52}}, "least_energy_of_a_particle_that_could_give_the_kick": {"about": "By the kinematics of one elastic head-on collision, from the r²SCAN threshold. They hold only for one direct hit from behind the atom, as by an electron that has crossed a thin foil, and aren't thresholds for a plasma's ions.", "an_ion_eV": {"He": 11.5, "Ne": 6.62, "Ar": 7.57, "Kr": 11.0, "Xe": 15.0}, "an_electron_keV": 54.4}, "tests_of_the_method": {"The frozen removal energy in r²SCAN on a Γ-centred 3×3 mesh": {"eV": 5.73, "difference_eV": 0.0, "difference_%": 0.0}}, "structure": {"about": "In Å, with atoms counted from 0.", "cell": [[11.531, 0.0, 0.0], [-5.766, 9.986, 0.0], [0.0, 0.0, 24.6]], "symbols": ["Si", "Si", "Si", "Si", "Si", "Si", "Si", "Si", "Si", "Si", "Si", "Si", "Si", "Si", "Si", "Si", "Si", "Si", "H", "H", "H", "H", "H", "H", "H", "H", "H", "Si", "Si", "Si", "Si", "Si", "Si", "Si", "Si", "Si", "Si", "Si", "Si", "Cl", "Cl", "F", "Si", "Si", "Si", "Si", "Si", "Si", "Si", "Si", "Si", "Si", "Si", "Si", "Cl", "Cl", "F", "Si", "Si", "Si", "Si", "Si", "Si", "Si", "Si", "Si", "Si", "Si", "Si", "Cl", "Cl", "F"], "positions": [[1.922, 7.767, 3.495], [5.766, 1.11, 3.495], [3.844, 4.438, 3.495], [5.766, 7.767, 3.495], [9.609, 1.11, 3.495], [7.687, 4.438, 3.495], [-1.922, 7.767, 3.495], [1.922, 1.11, 3.495], [0.0, 4.438, 3.495], [0.0, 6.658, 4.28], [3.844, 0.0, 4.28], [1.922, 3.329, 4.28], [3.844, 6.658, 4.28], [7.687, 0.0, 4.28], [5.766, 3.329, 4.28], [-3.844, 6.658, 4.28], [0.0, 0.0, 4.28], [-1.922, 3.329, 4.28], [1.922, 7.767, 2.0], [5.765, 1.11, 2.0], [3.843, 4.438, 2.0], [5.765, 7.767, 2.0], [9.609, 1.11, 2.0], [7.687, 4.438, 2.0], [-1.922, 7.767, 2.0], [1.922, 1.11, 2.0], [0.0, 4.438, 2.0], [3.842, 6.657, 6.628], [7.687, 0.0, 6.628], [5.765, 3.33, 6.628], [1.92, 5.547, 7.414], [0.0, 8.879, 7.414], [3.845, 2.219, 7.414], [5.765, 5.547, 9.77], [3.843, 8.877, 9.769], [7.687, 2.219, 9.77], [3.843, 4.438, 10.534], [1.922, 7.767, 10.533], [5.765, 1.109, 10.536], [3.843, 4.439, 12.593], [1.922, 7.768, 12.593], [5.765, 1.11, 12.148], [9.608, 3.329, 6.628], [13.453, -3.329, 6.628], [11.53, 0.002, 6.629], [7.685, 2.219, 7.414], [5.765, 5.55, 7.414], [9.611, -1.11, 7.414], [11.53, 2.218, 9.769], [9.608, 5.548, 9.769], [13.453, -1.109, 9.769], [9.609, 1.109, 10.533], [7.687, 4.438, 10.534], [11.531, -2.22, 10.535], [9.608, 1.111, 12.593], [7.688, 4.44, 12.593], [11.53, -2.219, 12.148], [3.842, 0.0, 6.628], [7.688, -6.657, 6.628], [5.765, -3.327, 6.628], [1.92, -1.11, 7.414], [0.0, 2.221, 7.414], [3.845, -4.439, 7.414], [5.765, -1.11, 9.769], [3.843, 2.219, 9.769], [7.687, -4.438, 9.769], [3.843, -2.219, 10.533], [1.922, 1.109, 10.534], [5.765, -5.548, 10.535], [3.843, -2.218, 12.593], [1.922, 1.111, 12.593], [5.765, -5.547, 12.148]], "held_atoms": [0, 1, 2, 3, 4, 5, 6, 7, 8, 9, 10, 11, 12, 13, 14, 15, 16, 17, 18, 19, 20, 21, 22, 23, 24, 25, 26], "kicked_atoms": [41], "direction_of_the_kick": [0, 0, 1], "moves_of_over_0.2_Å_by_the_end_of_the_trial_at_6.708_eV": {"Si 35": [-0.12, -0.07, 0.2], "Si 38": [0.0, 0.0, 0.52], "F 41": [0.0, 0.0, 3.0], "Si 63": [0.0, 0.13, 0.2], "Si 64": [0.12, -0.07, 0.2]}}, "run_times": ["r²SCAN relaxation in VASP (72 atoms): 290 s on 32 vCPUs (Intel Xeon).", "single point in VASP (r²SCAN), 7 runs (71 to 72 atoms): 69 to 486 s each on 32 vCPUs (AMD EPYC, Intel Xeon).", "single points of a free atom or molecule in VASP, in several spin states (r²SCAN) (1 atoms): 45 s on 16 vCPUs (AMD EPYC).", "a leg of a r²SCAN trajectory in VASP, 5 runs (72 atoms): 1,359 to 4,606 s each on 32 vCPUs (AMD EPYC, Intel Xeon).", "single points in VASP (r²SCAN, r²SCAN+rVV10, PBEsol, RPBE), 2 runs (71 to 72 atoms): 190 to 341 s each on 32 vCPUs (AMD EPYC).", "single points of a free atom or molecule in VASP, in several spin states (r²SCAN, r²SCAN+rVV10, PBEsol, RPBE) (1 atoms): 59 s on 16 vCPUs (AMD EPYC).", "r²SCAN single point in VASP, with Bader's charges by critic2 (72 atoms): 112 s on 32 vCPUs (AMD EPYC).", "single points in VASP (r²SCAN, HSE06), 2 runs (71 to 72 atoms): 904 to 1,794 s each on 32 vCPUs (AMD EPYC, Intel Xeon).", "single points of a free atom or molecule in VASP, in several spin states (r²SCAN, HSE06) (1 atoms): 47 s on 16 vCPUs (AMD EPYC)."]}